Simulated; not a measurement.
{"material": "amorphous SiO₂/largely crystalline HfO₂ with an oxide layer of 50% Ga and 50% Tc", "family": "dipole layers between amorphous silica and largely crystalline hafnia", "design": {"dopant": "Ga", "codopant": "Tc", "share": 50}, "added_cations_1e14_per_cm2": {"Ga": 3.63, "Tc": 3.63}, "method": "Learned potentials made this structure. NEP89 quenched the two films, and PET-MAD relaxed them, and then, with every mass set to 25 u, melted the middle of the stack at 5000 K, held it at 3200 K for 4.5 ps, cooled it to 1400 K in 9 ps and then to 100 K, and relaxed it. r²SCAN at 500 eV (PAW, Γ point, dipole correction) then relaxed it for up to 12 steps, towards 0.12 eV/Å. Atoms tagged 0 stayed where the potentials put them, and those tagged 2 moved as one body. The undoped stacks' and crystalline oxides' values were calculated beforehand in the DFT code, with the same PAW files. A threshold shift is the vacuum step of a blank, which is the same stack with a layer of HfO₂, less this stack's. In trials with Tc alone, no chain of bonds joined the silica to the hafnia in 8 of 11 cells. The shift of such a cell is that of two separate faces with the oxide between them, and not of a bonded gate stack.", "check_against_measurements": "This method missed its check: for six elements, differences between mean shifts were 0.32 V off, where 0.25 was allowed and predicting no change gives 0.44. That supports a large change's direction, and not its size. The other quantities are unchecked. No measured shift was compared for Ga. No measured shift was compared for Tc.", "limits": "There is no silicon channel, gate metal or fixed charge, and the layer was put at the interface by hand. The potentials have no explicit long-range electrostatics. PET-MAD's energies favour large dipoles more than r²SCAN's do, so it probably exaggerates differences between layers. The slab's free faces can set its gap. The melt's height is fixed by an assumed volume for each oxide, which the added thickness mostly repeats.", "note": "This is one small glass. Its step scatters from glass to glass by 0.6 to 1.2 V, depending on the layer, so only the mean of many is a prediction. A state's shares are as the DFT code divides it among the atoms, and another division would give other shares.", "zero_of_the_shifts": "The blank only adds HfO₂ to HfO₂, which should shift nothing, yet its vacuum step lies 0.26 ± 0.05 V from that of the stack with no layer, for an unknown cause. So the zero of these shifts is unsure by about that much, and those from the blank were mostly more negative than the measured ones. This layer's mean shift is negative from the blank and positive from the stack with no layer, so the calculation doesn't show which way it moves a threshold.", "threshold_shift_of_all_cells_V": {"mean": -0.066, "standard_error": 0.079, "cells": 108, "mean_from_the_stack_with_no_layer": 0.228}, "r2SCAN": {"vacuum_step_hafnia_less_silica_eV": -0.333, "slab_gap_eV": 1.46, "highest_filled_state_shares": {"O": 0.95, "Si": 0.0, "Hf": 0.05, "Tc": 0.0, "Ga": 0.0}, "lowest_empty_state_shares": {"O": 0.5, "Si": 0.01, "Hf": 0.0, "Tc": 0.49, "Ga": 0.0}, "threshold_shift_V": -1.095, "largest_force_left_eV_per_angstrom": 0.263, "dopants": {"Ga": {"effective_coordination_number": 4.56, "oxygen_bond_angstrom": 1.903, "share_of_its_oxygens_on_Si": 0.0, "share_of_its_oxygens_on_Hf": 0.88}, "Tc": {"effective_coordination_number": 3.83, "oxygen_bond_angstrom": 1.705, "share_of_its_oxygens_on_Si": 0.12, "share_of_its_oxygens_on_Hf": 0.25}}, "Si_O_Si_bridges": 46, "oxygens_on_one_Si": 4, "O_O_bonds": 0}, "structure_from_the_learned_potentials": {"cell_angstrom": [10.5, 10.5, 31.0], "elements": "O Si Si Si O O O Si O O O Si Si O Si O Si Si Si O Si O O Si O O O Si Si O O O O O Si O O Si O O Si O O O O Si O O Si O O O O Si O Si O O O Si Si O O Si O O O O O O O O O O O O O O O Hf O O O Hf O O O Hf O O Hf O Hf O O O O Hf O O O Hf O O Hf O O Hf Hf Hf O O O Hf O Hf O O O O O Hf Hf Hf Hf O O O Hf Hf O O Hf O O O Hf Hf Hf O Hf O O O O O O O Tc O Tc Tc O Ga O Ga O O O O O O O O O Ga O O Ga O Tc O", "tags": "0011110000011011100100011010011000111010011111001101010011111000110111101221211111121212122121112112222112212112212122121212211112221222112122211111111111111111111111111111", "positions_angstrom": [[3.377, 3.662, 6.175], [4.443, 4.417, 7.159], [7.051, 6.479, 9.395], [3.309, 0.945, 13.848], [7.412, 7.463, 13.042], [1.416, 6.365, 12.157], [4.053, 10.207, 8.624], [3.452, 9.07, 7.621], [10.32, 10.194, 5.989], [0.429, 7.787, 7.272], [9.6, 4.135, 7.487], [3.57, 8.82, 12.288], [4.684, 10.359, 10.098], [0.727, 4.237, 5.531], [4.489, 3.888, 13.874], [3.631, 0.887, 10.757], [0.835, 7.781, 11.602], [1.226, 7.245, 8.62], [0.24, 4.218, 8.605], [3.164, 4.691, 13.324], [5.361, 7.169, 7.103], [0.87, 9.965, 8.444], [9.397, 2.346, 5.498], [8.295, 8.109, 11.784], [0.818, 1.143, 10.369], [4.699, 8.564, 6.717], [8.332, 1.741, 11.032], [9.644, 3.925, 5.9], [10.428, 0.563, 9.119], [1.955, 8.918, 11.957], [9.008, 10.366, 9.546], [4.219, 6.012, 7.036], [7.773, 5.666, 8.131], [6.551, 6.678, 6.111], [2.217, 1.569, 11.149], [5.191, 3.317, 10.879], [10.033, 3.698, 9.988], [0.819, 9.331, 6.944], [4.29, 2.265, 13.708], [2.749, 7.837, 8.459], [1.814, 3.294, 6.378], [8.052, 7.358, 10.35], [2.082, 1.302, 12.757], [2.989, 0.625, 15.4], [5.762, 4.516, 13.02], [2.982, 5.93, 12.306], [6.019, 4.172, 6.766], [0.948, 5.666, 8.717], [7.798, 0.28, 10.554], [6.253, 0.347, 10.021], [9.992, 1.498, 7.865], [9.855, 8.034, 12.221], [1.41, 1.772, 5.968], [3.807, 3.947, 10.253], [2.364, 9.515, 6.493], [7.235, 5.285, 6.621], [3.791, 7.278, 12.787], [2.49, 3.111, 10.71], [0.62, 7.788, 10.011], [9.078, 3.167, 11.187], [6.262, 4.382, 11.491], [4.112, 3.984, 8.684], [5.928, 7.349, 8.631], [10.37, 1.303, 6.284], [6.198, 5.621, 10.459], [9.979, 3.167, 12.567], [1.483, 3.366, 7.976], [7.8, 9.647, 11.713], [4.535, 8.998, 10.978], [7.86, 4.148, 11.51], [3.518, 5.44, 10.845], [8.346, 4.826, 5.505], [1.646, 10.365, 18.104], [3.351, 5.37, 23.685], [10.35, 0.118, 23.682], [1.751, 9.086, 20.72], [6.849, 7.897, 23.494], [2.657, 3.5, 16.901], [6.894, 4.428, 20.149], [3.264, 7.887, 21.336], [4.826, 9.176, 21.419], [1.73, 1.38, 21.889], [3.385, 0.986, 19.816], [10.35, 3.896, 25.07], [1.627, 6.779, 21.891], [8.599, 2.602, 25.442], [9.407, 4.293, 20.822], [1.6, 1.232, 23.964], [5.122, 1.437, 21.854], [5.099, 7.854, 25.45], [3.351, 3.894, 25.067], [6.681, 6.992, 19.611], [5.102, 1.231, 23.964], [1.788, 3.826, 21.107], [4.822, 1.596, 17.219], [0.085, 1.41, 19.919], [3.349, 2.643, 23.481], [8.666, 0.452, 20.04], [5.096, 6.652, 21.813], [1.604, 5.042, 25.501], [3.35, 0.116, 23.678], [8.6, 6.488, 23.981], [1.599, 2.602, 25.435], [9.392, 0.699, 13.693], [3.406, 2.727, 21.166], [8.6, 10.298, 25.498], [10.351, 5.372, 23.689], [8.586, 5.679, 19.675], [10.349, 9.151, 25.077], [5.05, 7.752, 17.964], [0.616, 5.134, 15.872], [5.1, 2.6, 25.436], [10.343, 2.647, 23.483], [5.114, 5.376, 20.079], [5.101, 5.041, 25.5], [10.444, 7.897, 21.298], [10.341, 7.898, 23.495], [8.597, 7.855, 25.456], [6.442, 1.574, 19.808], [6.849, 2.645, 23.482], [7.105, 9.744, 20.495], [8.6, 1.235, 23.967], [6.651, 2.855, 21.401], [5.102, 6.483, 23.978], [6.852, 3.894, 25.069], [10.265, 10.334, 15.971], [4.111, 3.734, 19.339], [4.941, 4.0, 21.684], [6.712, 8.03, 21.375], [3.35, 9.15, 25.073], [6.852, 5.37, 23.686], [1.601, 10.297, 25.495], [0.102, 2.878, 21.369], [5.099, 10.297, 25.496], [1.597, 7.855, 25.448], [8.602, 5.043, 25.502], [4.729, 3.813, 17.283], [3.546, 0.027, 17.253], [6.85, 9.149, 25.076], [9.658, 9.672, 21.142], [1.6, 6.484, 23.978], [6.851, 0.117, 23.682], [3.348, 7.895, 23.493], [9.994, 7.055, 19.622], [6.337, 7.66, 15.996], [3.896, 7.166, 19.549], [8.979, 7.879, 15.328], [8.493, 6.954, 21.79], [1.085, 4.212, 17.204], [1.263, 5.177, 18.558], [0.214, 9.514, 17.359], [7.561, 7.136, 14.87], [3.953, 10.022, 13.303], [1.635, 0.36, 20.28], [9.397, 9.493, 18.467], [5.193, 0.129, 20.326], [4.759, 4.289, 15.376], [8.49, 1.726, 21.688], [8.882, 4.886, 17.928], [5.143, 5.684, 17.897], [7.772, 5.497, 15.066], [3.746, 8.61, 16.815], [8.693, 2.841, 15.315], [10.488, 2.854, 17.452], [8.317, 1.377, 18.03], [6.486, 1.538, 17.959], [6.686, 3.29, 17.319], [5.179, 9.784, 18.541], [8.568, 3.194, 17.343], [0.665, 7.966, 16.941], [9.836, 2.241, 14.151], [0.811, 2.236, 14.921]]}, "structure_after_r2SCAN": {"cell_angstrom": [10.5, 10.5, 31.0], "elements": "O Si Si Si O O O Si O O O Si Si O Si O Si Si Si O Si O O Si O O O Si Si O O O O O Si O O Si O O Si O O O O Si O O Si O O O O Si O Si O O O Si Si O O Si O O O O O O O O O O O O O O O Hf O O O Hf O O O Hf O O Hf O Hf O O O O Hf O O O Hf O O Hf O O Hf Hf Hf O O O Hf O Hf O O O O O Hf Hf Hf Hf O O O Hf Hf O O Hf O O O Hf Hf Hf O Hf O O O O O O O Tc O Tc Tc O Ga O Ga O O O O O O O O O Ga O O Ga O Tc O", "tags": "0011110000011011100100011010011000111010011111001101010011111000110111101221211111121212122121112112222112212112212122121212211112221222112122211111111111111111111111111111", "positions_angstrom": [[3.377, 3.662, 6.175], [4.443, 4.417, 7.159], [7.074, 6.502, 9.382], [3.344, 1.024, 13.846], [7.46, 7.471, 12.981], [1.416, 6.422, 12.112], [4.053, 10.207, 8.624], [3.452, 9.07, 7.621], [10.32, 10.194, 5.989], [0.429, 7.787, 7.272], [9.6, 4.135, 7.487], [3.577, 8.874, 12.288], [4.685, 10.398, 10.09], [0.727, 4.237, 5.531], [4.47, 3.957, 13.797], [3.639, 0.943, 10.724], [0.851, 7.844, 11.575], [1.226, 7.245, 8.62], [0.24, 4.218, 8.605], [3.147, 4.699, 13.187], [5.361, 7.169, 7.103], [0.87, 9.965, 8.444], [9.397, 2.346, 5.498], [8.322, 8.159, 11.735], [0.827, 1.164, 10.356], [4.699, 8.564, 6.717], [8.325, 1.753, 11.004], [9.644, 3.925, 5.9], [10.428, 0.563, 9.119], [1.974, 8.976, 11.909], [9.01, 10.367, 9.542], [4.219, 6.012, 7.036], [7.773, 5.666, 8.131], [6.551, 6.678, 6.111], [2.225, 1.614, 11.139], [5.196, 3.363, 10.868], [10.022, 3.708, 9.973], [0.819, 9.331, 6.944], [4.338, 2.334, 13.637], [2.749, 7.837, 8.459], [1.814, 3.294, 6.378], [8.082, 7.402, 10.307], [2.108, 1.358, 12.745], [3.059, 0.79, 15.4], [5.768, 4.584, 12.986], [2.98, 5.987, 12.245], [6.019, 4.172, 6.766], [0.948, 5.666, 8.717], [7.788, 0.301, 10.526], [6.253, 0.383, 9.979], [9.992, 1.498, 7.865], [9.874, 8.13, 12.182], [1.41, 1.772, 5.968], [3.808, 3.992, 10.252], [2.364, 9.515, 6.493], [7.235, 5.285, 6.621], [3.792, 7.321, 12.754], [2.486, 3.157, 10.692], [0.609, 7.815, 9.988], [9.085, 3.163, 11.172], [6.287, 4.406, 11.482], [4.112, 3.984, 8.684], [5.928, 7.349, 8.631], [10.37, 1.303, 6.284], [6.253, 5.643, 10.456], [10.061, 3.106, 12.498], [1.483, 3.366, 7.976], [7.775, 9.677, 11.689], [4.556, 9.055, 10.987], [7.881, 4.139, 11.55], [3.521, 5.51, 10.775], [8.346, 4.826, 5.505], [1.694, 10.431, 17.906], [3.589, 5.583, 23.428], [10.588, 0.332, 23.424], [2.086, 9.29, 20.507], [7.088, 8.11, 23.237], [2.862, 3.357, 16.865], [7.154, 4.649, 19.947], [3.523, 8.082, 21.121], [5.111, 9.364, 21.19], [1.954, 1.573, 21.612], [3.502, 1.148, 19.437], [10.589, 4.109, 24.813], [1.868, 6.984, 21.633], [8.837, 2.815, 25.184], [9.686, 4.546, 20.482], [1.838, 1.446, 23.707], [5.348, 1.613, 21.558], [5.337, 8.068, 25.193], [3.589, 4.107, 24.81], [6.899, 7.224, 19.386], [5.34, 1.444, 23.707], [2.047, 4.046, 20.874], [5.105, 1.738, 16.969], [0.32, 1.756, 19.605], [3.587, 2.856, 23.224], [8.958, 0.72, 19.703], [5.355, 6.841, 21.581], [1.842, 5.255, 25.244], [3.588, 0.329, 23.421], [8.838, 6.701, 23.724], [1.838, 2.815, 25.178], [9.113, 0.821, 13.883], [3.616, 2.89, 20.888], [8.839, 10.512, 25.241], [10.589, 5.585, 23.432], [8.806, 5.996, 19.459], [10.587, 9.364, 24.82], [5.21, 7.948, 17.795], [1.193, 5.17, 15.486], [5.338, 2.814, 25.179], [10.581, 2.86, 23.226], [5.358, 5.563, 19.87], [5.339, 5.254, 25.243], [10.737, 8.133, 21.046], [10.579, 8.112, 23.238], [8.836, 8.069, 25.199], [6.721, 1.77, 19.529], [7.087, 2.858, 23.225], [7.469, 9.978, 20.35], [8.838, 1.448, 23.71], [6.895, 3.051, 21.144], [5.34, 6.696, 23.721], [7.09, 4.107, 24.812], [10.735, 10.027, 15.51], [4.347, 3.895, 19.129], [5.171, 4.161, 21.433], [6.953, 8.251, 21.146], [3.588, 9.363, 24.816], [7.09, 5.583, 23.429], [1.84, 10.51, 25.238], [0.339, 3.139, 21.109], [5.337, 10.51, 25.239], [1.836, 8.068, 25.191], [8.84, 5.256, 25.245], [4.922, 3.978, 17.135], [3.718, 0.282, 17.288], [7.088, 9.362, 24.819], [10.158, 9.976, 20.626], [1.838, 6.698, 23.721], [7.089, 0.33, 23.424], [3.586, 8.108, 23.236], [10.285, 7.295, 19.386], [6.509, 7.93, 15.874], [4.111, 7.312, 19.354], [9.166, 7.617, 15.22], [8.758, 7.207, 21.52], [1.457, 4.389, 16.952], [1.747, 5.518, 18.152], [0.414, 9.462, 17.072], [7.627, 7.154, 14.801], [3.952, 10.08, 13.296], [1.729, 0.533, 20.04], [9.447, 9.685, 17.963], [5.55, 0.305, 20.122], [4.669, 4.481, 15.266], [8.749, 1.945, 21.396], [8.947, 5.332, 17.641], [5.347, 5.866, 17.689], [7.512, 5.518, 15.022], [3.857, 8.866, 16.763], [8.81, 3.233, 15.175], [10.639, 3.314, 17.33], [8.604, 1.708, 17.753], [6.766, 1.757, 17.673], [6.88, 3.538, 17.116], [5.436, 9.955, 18.401], [8.74, 3.597, 17.217], [0.845, 7.863, 16.948], [9.825, 2.312, 14.14], [0.774, 2.15, 14.928]]}, "run_times": ["melt and quench of 2 cells with the learned potential PET-MAD, 64 runs (172 atoms): 3,094 to 6,171 s each on 4 vCPUs (AMD EPYC, Intel Xeon).", "r²SCAN relaxation, 128 runs (172 atoms): 133 to 1,219 s each on 16 vCPUs (AMD EPYC, Intel Xeon).", "HSE06 single point, 4 runs (172 atoms): 680 to 1,584 s each on 16 vCPUs (AMD EPYC, Intel Xeon)."]}